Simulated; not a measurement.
{"formula": "K2MnCr2Se6", "space_group": "C2/m", "property": "effective masses", "method": {"name": "r²SCAN+rVV10 without spin–orbit coupling or phonons, as the bare bands' conductivity masses, averaged over each edge's carriers at 300 K", "program": "The DFT code and BoltzTraP2 26.3.1", "known_error": "We have no test on magnets, whose masses depend strongly on the functional."}, "notes": ["A carrier's mass is the harmonic mean over directions.", "The distance to the next band is the least at one k-point, among the states within 0.1 eV of the edge.", "A density-of-states mass is that of one band with both spins which would hold as many carriers.", "The moments are held in their order, which a real crystal may have lost at 300 K. Another order, even of nearly the same energy, can halve or double a heavy mass.", "Coordinates of k are in the reciprocal axes of the conventional cell.", "The remaining notes are on the crystal's structure and ground state.", "Without a U, the gap in r²SCAN+rVV10 of a compound with moments on an open d shell can be several times too narrow.", "r²SCAN+rVV10 can choose the wrong magnetic order, or give one to a crystal that really has none."], "caution": "Some of these results are doubtful; see the notes after them.", "structure": {"cell": {"a": 6.406, "b": 11.087, "c": 7.879, "beta": 105.93}, "sites": [["K", "4g", 0, 0.1678, 0], ["Mn", "2c", 0, 0, 0.5], ["Cr", "4h", 0, 0.3324, 0.5], ["Se", "4i", 0.2708, 0, 0.3201], ["Se", "8j", 0.2265, 0.1633, 0.6796]], "relaxed_in": "r²SCAN+rVV10", "starting_structure": "a calculated one from the Alexandria database"}, "values": {"electron_mass_mₑ": 1.1, "electron_masses_by_direction_mₑ": {"at 5° from c": 1.7, "across that direction": 0.95}, "electron_density_of_states_mass_mₑ": 1.5, "effective_density_of_conduction_states_at_300_K_per_cm3": 4.7e+19, "conduction_bottom_at": "near k = (0.24, 0.69, 0.2)", "distance_to_the_next_conduction_band_of_its_spin_eV": 0.14, "distance_to_the_conduction_bottom_of_the_other_spin_eV": 0.73, "hole_mass_mₑ": 1.6, "hole_masses_by_direction_mₑ": {"along a": 1.1, "along b": 1.1, "normal to the ab plane": 19}, "hole_density_of_states_mass_mₑ": 2.2, "effective_density_of_valence_states_at_300_K_per_cm3": 8.3e+19, "valence_top_at": "Γ", "distance_to_the_next_valence_band_of_its_spin_eV": 0.0, "distance_to_the_valence_top_of_the_other_spin_eV": 0.14}, "ground_state": {"method": "r²SCAN+rVV10", "program": "dft", "energy_above_hull_meV_per_atom": 0, "magnetic_order": "ferromagnetic", "kind_of_order_is_decided_in_this_method": false}, "notes_on_the_results": {"notes": ["Two bands of one spin meet at the valence top, to within 5 meV.", "The real crystal may be a metal, without these band edges.", "The remaining notes are on the crystal's structure and ground state.", "The magnetic order is undecided, since the lowest states are too close to rank with confidence.", "The gap depends on the order: in r²SCAN+rVV10 and on the same k-points, another state, with opposed spins and no net moment, has a gap that is 0.13 eV wider."]}, "run_times": {"this_property": ["r²SCAN+rVV10 single point with band energies, 7 runs (11 atoms, 192 k-points, spin-polarised): from 21 s (bands at 1 k-point) to 82 s (bands at 216 k-points) on 16 vCPUs (Intel Xeon), summing to 6.1 min.", "BoltzTraP2, band interpolation and Boltzmann transport (11 atoms, 6 bands, 775 irreducible k-points): 33 s on 4 vCPUs (AMD EPYC).", "Together these used 1.7 vCPU-hours."]}}